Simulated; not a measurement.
{"formula": "MgMn2Pd5", "space_group": "I4/mmm", "property": "Bader charges", "method": {"name": "r²SCAN, with Bader's analysis of the density", "program": "our DFT code", "known_error": "In our tests on over 100 crystals, our DFT code's and VASP's mean charges of an element differed by 0.01 e in the median, and by about 0.3 e at most, in perchlorates, where our DFT code's match a calculation with all the electrons."}, "notes": ["Sites are numbered by element in the order of the structure's list, and are given only where an element's atoms differ by 0.05 e or more.", "A Bader charge is not an oxidation state: in a salt it's usually smaller, and in an alloy it also counts how the atoms share the space.", "Our own script averages the atoms' charges, and gives any maximum of the density on a bond between two like atoms of a non-metal or metalloid to those atoms.", "Electrons between the atoms, as in an electride, count as an atom's unless the density has a maximum there.", "The remaining notes are on the crystal's structure and ground state.", "r²SCAN can give a metal moments that are too large, or that the real one lacks, and can choose the wrong order."], "values": {"mean_charges_e": {"Mg": 1.61, "Mn": 0.83, "Pd": -0.66}, "charges_of_unlike_sites_e": {"Pd1": -0.53, "Pd2": -0.69}, "mean_basin_volumes_Å3": {"Mg": 5.5, "Mn": 11.0, "Pd": 18.5}}, "structure": {"cell": {"a": 4.069, "c": 14.515}, "sites": [["Mg", "2a", 0, 0, 0], ["Mn", "4e", 0, 0, 0.2494], ["Pd", "2b", 0, 0, 0.5], ["Pd", "8g", 0, 0.5, 0.1312]], "relaxed_in": "r²SCAN", "starting_structure": "a calculated one from the Alexandria database"}, "ground_state": {"method": "r²SCAN", "program": "our DFT code", "energy_above_hull_meV_per_atom": 7, "magnetic_order": "antiferromagnetic"}, "run_times": {"this_property": ["Our DFT code, r²SCAN single point with Bader charges (8 atoms, 800 k-points, spin-polarised): 2.2 min on 4 vCPUs (AMD EPYC)."]}}